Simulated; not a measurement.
{"formula": "Y4MgV3O12", "space_group": "P-1", "property": "band gap", "method": {"name": "HSE06, without phonons or spin–orbit coupling", "program": "dft", "known_error": "In our tests on seven magnetic oxides of Ti or V, HSE06's gap was 0.9 to 2.2 eV wider than the measured one."}, "notes": ["Whether the gap is direct is judged in the zone of the magnetic cell, which is twice as large as the crystal's primitive cell and folds its bands.", "HSE06 can hold up moments and open a false gap in a compound that is really a metal, as many with one d electron or a mixed valence are.", "The remaining notes are on the crystal's structure and ground state.", "r²SCAN+U can choose the wrong magnetic order, or give one to a crystal that really has none."], "structure": {"cell": {"a": 5.261, "b": 5.584, "c": 7.62, "alpha": 90.12, "beta": 89.83, "gamma": 91.22}, "sites": [["Y", "2i", 0.0254, 0.5736, 0.7508], ["Y", "2i", 0.4916, 0.0635, 0.7498], ["Mg", "1a", 0, 0, 0], ["V", "1b", 0, 0, 0.5], ["V", "1e", 0.5, 0.5, 0], ["V", "1h", 0.5, 0.5, 0.5], ["O", "2i", 0.1065, 0.0422, 0.2535], ["O", "2i", 0.1916, 0.3038, 0.558], ["O", "2i", 0.2088, 0.3161, 0.9464], ["O", "2i", 0.3145, 0.7988, 0.556], ["O", "2i", 0.3158, 0.7968, 0.943], ["O", "2i", 0.3841, 0.5414, 0.2451]], "relaxed_in": "r²SCAN+U (U = 1 eV on V)", "starting_structure": "a guess, made by putting other elements into another crystal's structure, and relaxing or resizing it with learned potentials"}, "values": {"band_gap_eV": 2.0, "gap_type": "indirect", "least_direct_gap_eV": 2.09, "sizes_of_the_largest_moments_within_atomic_spheres_μB": {"V": 1.5}}, "ground_state": {"method": "r²SCAN+U", "program": "dft", "energy_above_hull_meV_per_atom": 1, "band_gap_eV": 0.71, "magnetic_order": "antiferromagnetic"}, "run_times": {"this_property": ["HSE06 single point (40 atoms, 16 k-points, spin-polarised): 1.8 min on 16 vCPUs (AMD EPYC)."]}}